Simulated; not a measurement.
{"formula": "Hf2MoAl", "space_group": "P4/mmm", "property": "electric field gradients and quadrupole couplings", "method": {"name": "r²SCAN", "program": "dft", "known_error": "In our tests on 74 crystals, 83 quadrupole couplings of various elements lay typically 10% from the measured ones, and within 25% four times in five, though small ones can be far off."}, "notes": ["The gradients are for atoms at rest. Vzz is the tensor's principal value of largest size. A coupling is the size of eQVzz/h, for the isotope's tabulated quadrupole moment Q (Stone, IAEA, INDC(NDS)-0833, 2021).", "Spin–orbit coupling is left out, which can move the gradients at and beside Hf. In our tests it moved some heavy elements' by next to nothing, and Bi's in Bi₂Se₃ by over half."], "caution": "Some of these results are doubtful; see the notes after them.", "values": {"sites": {"Hf": {"Vzz_1e21_V_per_m2": 14.1, "asymmetry": 0.82, "isotope": "177Hf", "quadrupole_coupling_size_MHz": 1145, "highest_NQR_line_MHz": 228}, "Mo": {"Vzz_1e21_V_per_m2": -2.34, "asymmetry": 0.0, "isotope": "95Mo", "quadrupole_coupling_size_MHz": 1.25, "highest_NQR_line_MHz": 0.374}, "Al": {"Vzz_1e21_V_per_m2": 0.37, "asymmetry": 0.0, "Vzz_axis": "along c", "isotope": "27Al", "quadrupole_coupling_size_MHz": 1.33, "highest_NQR_line_MHz": 0.398}}}, "structure": {"cell": {"a": 4.558, "c": 3.542}, "sites": [["Hf", "2e", 0, 0.5, 0.5], ["Mo", "1a", 0, 0, 0], ["Al", "1c", 0.5, 0.5, 0]], "relaxed_in": "r²SCAN", "starting_structure": "a calculated one from the Alexandria database"}, "ground_state": {"method": "r²SCAN", "program": "dft", "energy_above_hull_meV_per_atom": 30, "magnetic_order": "none"}, "notes_on_the_results": {"notes": ["By Löwdin's projections, Al's p orbital along the axis of Vzz holds 0.80 electrons, and the two across it 0.88 each on average. These counts move charge from anions to cations, so they compare only between sites with like neighbours, and to about 0.03 electron. In our tests an imbalance of under 0.2 electron followed the gradient poorly.", "At Hf and Mo, a coarser mesh of k-points may change the gradient by up to a quarter, or by 0.04 × 10²¹ V/m² where it is small.", "Where the asymmetry is near 1, Vzz's sign and axis say little.", "The remaining notes are on the crystal's structure and ground state.", "The crystal lies 30 meV per atom above another structure of this formula, one from OQMD in space group P4/mmm too but with its atoms arranged differently."]}, "run_times": {"this_property": ["r²SCAN single point with electric field gradients (4 atoms, 13,608 k-points): 33 s on 16 vCPUs (Intel Xeon).", "r²SCAN single point with electric field gradients (4 atoms, 5,400 k-points): 47 s on 4 vCPUs (Intel Xeon).", "r²SCAN single point (4 atoms, 2,880 k-points): 33 s on 4 vCPUs (Intel Xeon).", "Together these used 14 vCPU-minutes."]}}